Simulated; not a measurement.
{"formula": "CuMgV2O7", "space_group": "P2/c", "property": "relaxed structure and formation energy", "method": {"name": "r²SCAN", "program": "dft", "known_error": "On oxides and halides in our tests, it missed measured formation enthalpies by 0.07 eV per atom and volumes by 1% on average. Its competing phases and elements may have used any of our builds. Put on one zero, their energies agreed within 0.13 meV per atom in nine of ten, but about one magnetic run in fifty ended in another state."}, "notes": ["The hull is built from a list of measured and predicted phases of these elements, in the same method. Most of those were relaxed by a learned potential and then loosely by DFT, which in a few left the potential's cell as it was.", "In our tests the cohesive energies of 22 transition metals missed by 0.4 eV per atom on average, and a compound carries its elements' errors in proportion.", "A label such as Cu1 counts that element's sites, in the structure's order.", "The formation energy is relative to fcc Cu, hcp Mg, bcc V and O₂ molecules.", "Our list of phases has no other structure of this formula, so none was compared.", "r²SCAN can choose the wrong magnetic order, or give one to a crystal that really has none."], "caution": "Some of these results are doubtful; see the notes after them.", "structure": {"cell": {"a": 9.71, "b": 8.307, "c": 10.171, "beta": 96.5}, "sites": [["Cu", "2e", 0, 0.0616, 0.25], ["Cu", "4g", 0.2967, 0.4291, 0.9087], ["Mg", "2e", 0, 0.428, 0.25], ["Mg", "4g", 0.3522, 0.0672, 0.9199], ["V", "4g", -0.0116, 0.2216, 0.5451], ["V", "4g", 0.3299, 0.2851, 0.2098], ["V", "4g", 0.3318, 0.2408, 0.6235], ["O", "2f", 0.5, 0.3586, 0.25], ["O", "4g", -0.0437, 0.4004, 0.6066], ["O", "4g", 0.0258, 0.2318, 0.1264], ["O", "4g", 0.1036, 0.0755, 0.8841], ["O", "4g", 0.1613, 0.1686, 0.5928], ["O", "4g", 0.2222, 0.4253, 0.2692], ["O", "4g", 0.3066, 0.256, 0.0395], ["O", "4g", 0.3169, 0.1111, 0.2847], ["O", "4g", 0.3549, 0.2647, 0.7931], ["O", "4g", 0.3443, 0.4113, 0.5398], ["O", "4g", 0.4295, 0.0925, 0.5683]], "relaxed_in": "r²SCAN", "before_relaxation": {"source": "a calculated one from the Materials Project", "space_group": "P2/c", "cell": {"a": 10.198, "b": 8.379, "c": 10.237, "beta": 92.89}, "sites": [["Cu", "2e", 0, 0.0657, 0.25], ["Cu", "4g", 0.3017, 0.4275, 0.9109], ["Mg", "2e", 0, 0.4334, 0.25], ["Mg", "4g", 0.3466, 0.0664, 0.9229], ["V", "4g", 0.0234, 0.2148, 0.5425], ["V", "4g", 0.3333, 0.2857, 0.2144], ["V", "4g", 0.3369, 0.2384, 0.6183], ["O", "2f", 0.5, 0.3522, 0.25], ["O", "4g", 0.0128, 0.3944, 0.6127], ["O", "4g", 0.0164, 0.2394, 0.126], ["O", "4g", 0.0761, 0.0801, 0.8804], ["O", "4g", 0.1901, 0.1385, 0.5594], ["O", "4g", 0.2258, 0.4257, 0.2787], ["O", "4g", 0.3077, 0.2553, 0.0436], ["O", "4g", 0.3152, 0.109, 0.2894], ["O", "4g", 0.33, 0.2576, 0.7894], ["O", "4g", 0.3503, 0.4157, 0.5385], ["O", "4g", 0.4529, 0.1044, 0.5742]]}}, "values": {"formation_energy_eV_per_atom": -2.324, "energy_above_hull_meV_per_atom": 11, "cohesive_energy_eV_per_atom": 5.49, "band_gap_eV": 1.42, "gap_is_direct": false, "least_direct_gap_eV": 1.43, "density_g_per_cm3": 3.69, "volume_Å3_per_atom": 12.35, "magnetic_order": "antiferromagnetic", "kind_of_order_is_decided_in_this_method": true, "net_moment_μB_per_formula_unit": 0.0, "dimensions_of_bonding": 3, "is_polar": false, "nearest_neighbours_Å": {"V–O": 1.65, "Cu–O": 1.9, "Mg–O": 2.02}, "neighbours": {"Cu1": "4 O (2 at 1.93 and 2 at 1.96 Å) [CuO₄, with angles of 86, 94, 109 and 142°]", "Cu2": "5 O (4 at 1.90 to 1.95 and 1 at 2.46 Å) [distorted CuO₅ trigonal bipyramid]", "Mg1": "6 O (2 at 2.05, 2 at 2.09 and 2 at 2.14 Å) [MgO₆ octahedron, angles 78 to 101°]", "Mg2": "6 O (5 at 2.02 to 2.12 and 1 at 2.40 Å)", "V1, V2 and V3": "4 O at 1.65 to 1.76 Å [VO₄ tetrahedron, angles 103 to 118°]", "O1 and O5": "2 V at 1.75 to 1.76 Å (140 to 145° apart)", "O2": "1 V at 1.65 Å, 1 Mg at 2.05 Å and 1 Cu at 2.46 Å", "O3, O6, O7 and O9": "1 V at 1.72 to 1.74 Å, 1 Cu at 1.93 to 1.95 Å and 1 Mg at 2.06 to 2.14 Å", "O4": "1 V at 1.71 Å, 1 Cu at 1.96 Å (V–O–Cu 117°) and 1 Mg at 2.40 Å", "O8": "1 V at 1.65 Å and 1 Mg at 2.02 Å", "O10": "1 V at 1.66 Å and 1 Cu at 1.90 Å (V–O–Cu 158°)", "O11": "1 V at 1.69 Å and 2 Mg at 2.08 and 2.12 Å"}, "shortest_distances_of_other_pairs_Å": {"Cu–Mg": 3.04, "Cu–V": 3.14, "Mg–V": 3.31, "V–V": 3.31, "Mg–Mg": 3.33}, "lowest_mixture_of_other_formulas": [{"formula": "Cu2V2O7", "space_group": "C2/c", "share_of_atoms": 0.5, "formation_energy_eV_per_atom": -1.888, "structure_is_from": "the Materials Project"}, {"formula": "Mg2V2O7", "space_group": "P2_1/c", "share_of_atoms": 0.5, "formation_energy_eV_per_atom": -2.782, "structure_is_from": "the Materials Project"}], "energy_above_that_mixture_meV_per_atom": 11}, "notes_on_the_results": {"notes": ["DFT reaches this structure both by itself and after a learned potential has taken the relaxation's first steps. No distortion of lower symmetry was looked for, except any that an order of spins or orbitals brings, so the crystal may be unstable against one.", "The crystal's relaxation moved far from the starting structure.", "Through its 4 O, Cu1 shares an edge with 1 Mg, and corners with 2 Mg and 4 V. Through its 5 O, Cu2 shares edges with 2 Mg, and corners with 5 V. Through its 6 O, Mg1 shares edges with 3 Cu, and corners with 6 V. Through its 6 O, Mg2 shares edges with 1 Cu and 1 Mg, and corners with 1 Cu and 6 V. Through its 4 O, V1 shares corners with 3 Cu, 3 Mg and 1 V (V–O–V 145°). Through their 4 O, V2 and V3 each share corners with 2 Cu, 3 Mg and 1 V (V–O–V 140 to 145°).", "The band gap is indirect, from the zone-boundary point k = (0.5, 0, −0.5) to the zone-boundary point k = (0, 0, 0.5). The least direct gap lies at the zone-boundary point k = (0.5, 0, −0.5). Here k is in the reciprocal axes of the conventional cell.", "Without a U, the gap in r²SCAN of a compound with moments on an open d shell can be several times too narrow."]}, "run_times": {"relaxation_and_ground_state": ["The learned potential PET-OMat, first guess at the structure, which DFT may not use (66 atoms): 13 s on 4 vCPUs (Intel Xeon).", "r²SCAN single point, 30 runs: from 18 s (66 atoms, 8 k-points, light settings) to 4.2 min (132 atoms, 4 k-points, spin-polarised, light settings) on 4 vCPUs, summing to 47 min.", "r²SCAN single point (66 atoms, 54 k-points, spin-polarised): 5 s on one H100 GPU.", "r²SCAN single point, 2 runs (66 atoms, 54 k-points, spin-polarised): 2.3 to 3.1 min each on 16 vCPUs (AMD EPYC).", "r²SCAN relaxation (66 atoms, 18 k-points, spin-polarised, 9 steps): 97 s on 16 vCPUs (AMD EPYC).", "r²SCAN relaxation, 2 runs (66 atoms, 8 k-points, spin-polarised): 3.0 min (2 steps) and 3.8 min (10 steps) on 4 vCPUs (Intel Xeon).", "r²SCAN single point with band energies, 2 runs (66 atoms, 54 k-points, spin-polarised): 3.1 min (bands at 35 k-points) and 4.8 min (bands at 52 k-points) on 16 vCPUs (AMD EPYC).", "Together these used 7.6 vCPU-hours and 5 s of an H100."]}}